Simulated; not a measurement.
{"step": "AlH3* + NiCl2* → AlH3Cl* + NiCl*", "face": "NiAl(100)", "about": "Part of a network of reactions for the thermal atomic layer deposition of NiAl on itself. The slab was cut from the crystal at rev-vdW-DF2's lattice (a = 2.881 Å), and is 8.6 Å thick, with its lowest 57% of atoms held and Al outermost. In rev-vdW-DF2 its surface energy is 26% above that of the lowest face that was tried, (110), at chemical potentials midway between those of the film's equilibria with its two neighbouring solids. In rev-vdW-DF2's tests of this slab with Cl, CO and an adatom, a finer k-mesh than the energies' moved an energy of adsorption by up to 0.02 eV (1.4%), a wider cell (where the site was the same) by 0.007 eV (0.4%), and more held layers by 0.03 eV (1.9%), where the percentages are of those energies' mean size.", "method": "Plane-wave PAW DFT in our DFT code. rev-vdW-DF2 made the structures and vibrations, from starts that learned potentials proposed, and r²SCAN+rVV10, optB88-vdW and RPBE are single points on those structures. optB88-vdW is close kin to rev-vdW-DF2, so their agreement shows little, and RPBE has no dispersion, so it binds large fragments too weakly. A star marks what is adsorbed. Each fragment is alone in its cell on a clean face, where a film that grows is crowded and rough. Energies are electronic, with no zero-point energy unless they say so. The slab is Al48Ni36, with its lowest 48 atoms held, in a cell of 1.00 nm² by 25 Å, with a dipole correction. Its k-mesh is 2×2 shifted for structures and 3×3 shifted for energies, which are extrapolated from a Gaussian smearing of 0.2 eV. Each energy had a search for lower electronic states. rev-vdW-DF2's also tested for a magnet, and the other methods have spin only where it found one. Wavenumbers are with the slab held still, so by the reduced mass the stretch of a bond to one of its atoms is too low, by up to about half where that atom is much the lighter. Reactants and products are each at their lowest found, and apart, from runs that aren't among those timed here. For a metal complex that any cycle doses, a whole silane, H2, O2, O3 and N2O, that is only among the forms in which it lands from the gas. Atoms count as bonded within 1.22 times the sum of their covalent radii plus 0.1 Å, and hollows of different stacking aren't told apart.", "search": "The learned potential PET-MAD began 18 scans and 40 guesses with the bonds half made, and refined the lowest, which it also tried at 24 other places. Another learned potential climbed from 32 copies of the lowest tops. DFT tried 2 of the lowest paths, and a lower one may exist. Moves between sites and conformers are taken to be faster than the step. One calculator jumped between all these structures, which is the likely cause of any warning on its trajectory's energy.", "known_errors": ["Against 15 barriers of small molecules on Ru, Rh, Ir and NiAl, derived from measurements (three are those of functionals that match molecular beams, one of them RPBE), the mean absolute error was 0.41 eV (46% of the mean size) in rev-vdW-DF2, 0.50 (55%) in r²SCAN+rVV10, 0.35 (39%) in optB88-vdW and 0.16 (18%) in RPBE. On average rev-vdW-DF2 put the 7 from the gas 0.56 eV (77%) too low, the 5 splittings on the surface 0.29 eV (31%) too low and the 3 recombinations 0.28 eV (22%) too high. In rev-vdW-DF2, 29 differences between them of over 0.2 eV (0.87 on average) were 58% off, and 86% had the right sign. So rev-vdW-DF2 missed our pass mark (0.2 eV and 25%, with differences under 50% off and 85% right in sign). RPBE met it. Trends between faces are barely tested. No measured case had a halogen, a precursor or a large ligand, or was on Mo or a silicide.", "In all 26 whole reactions that were checked against tabulated enthalpies (of metal halides, carbonyls and RuO₄), all four methods put the way from the gaseous precursor to the film too far uphill, by a mean 1.6 to 1.9 eV a molecule (47% to 57% of the mean size). Their spread doesn't show this error, and how it's shared among the steps is unknown.", "A random 162 steps were searched again on PET-MAD alone, about three times as hard and from another seed. In rev-vdW-DF2 its top was over 0.1 eV lower (about 14% of a typical barrier) in 24, and that much higher in 11. Only 10 of the lower ones were converged saddles that lead to the products, and those were at most 0.5 eV lower.", "As a test of the program alone, VASP made r²SCAN+rVV10 single points on the same structures for 1099 steps of smaller fragments without spin. Its barriers differed from our DFT code's by a mean 0.004 eV (0.6% of their mean size), and by at most 0.03."], "outcome": "The top is a saddle that was converged on DFT's forces, with a negative curvature along its mode. DFT relaxations from its two sides gave the structures before and after it. Those could stop at 0.05 eV/Å, so either may be a shelf and no true minimum.", "top_above_the_reactants_eV": {"rev-vdW-DF2": 0.52, "r²SCAN+rVV10": 0.64, "optB88-vdW": 0.48, "RPBE": 0.47, "range": "0.17 eV, 32% of their mean size (0.16 eV without RPBE)"}, "reaction_energy_eV": {"rev-vdW-DF2": 0.01, "r²SCAN+rVV10": 0.08, "optB88-vdW": -0.03, "RPBE": -0.25, "range": "0.33 eV, of values near zero (0.11 eV without RPBE)", "signs": "differ, but only by RPBE's"}, "rates": {"about": "By transition-state theory, at kT/h over the highest in free energy of the top and the two sides, with no tunnelling, diffusion or count of equivalent paths. Where two fragments meet, a constant is per site, and is to be multiplied by both coverages. The adsorbate's atoms vibrate harmonically on a rigid slab, with imaginary modes and those under 50 cm⁻¹ raised to that, which understates the entropy of what is loosely bound.", "°C": [200, 300, 400], "forward": {"rev-vdW-DF2_zero_point_change_to_the_top_eV": -0.02, "rev-vdW-DF2_prefactor_over_the_top_at_300_°C_per_s": "1.4e+13", "log10_rate_constant_per_s": {"rev-vdW-DF2": [7.7, 8.7, 9.4], "r²SCAN+rVV10": [6.5, 7.7, 8.5], "optB88-vdW": [8.2, 9.1, 9.8], "RPBE": [8.3, 9.2, 9.8], "range": [1.8, 1.5, 1.3], "range_without_RPBE": [1.7, 1.4, 1.3]}}, "backward": {"rev-vdW-DF2_zero_point_change_to_the_top_eV": -0.04, "rev-vdW-DF2_prefactor_over_the_top_at_300_°C_per_s": "3.9e+12", "log10_rate_constant_per_s": {"rev-vdW-DF2": [7.5, 8.5, 9.1], "r²SCAN+rVV10": [7.0, 8.0, 8.7], "optB88-vdW": [7.5, 8.5, 9.1], "RPBE": [5.3, 6.6, 7.5], "range": [2.2, 1.9, 1.6], "range_without_RPBE": [0.5, 0.5, 0.4]}}}, "in_rev-vdW-DF2": {"apart": {"AlH3*": "Al to 4 Al and 1 Ni; H to 1 Al (×3)", "NiCl2*": "Ni to 4 Al and 1 Ni; Cl to 1 Al (×2)", "AlH3Cl*": "Al to 4 Al; H to 1 Al (×3)", "NiCl*": "Ni to 4 Al and 1 Ni; Cl to 1 Al"}, "along_the_path": {"before": {"eV_against_the_top_on_the_structures_mesh": -0.24, "parting_Ni5–Cl7_Å": 2.35, "forming_Al1–Cl7_Å": 4.28, "bonded": "Al to 4 Al; H to 1 Al (×2); Ni to 4 Al and 1 Ni; Cl to 1 Al (×2)"}, "top": {"eV_against_the_top_on_the_structures_mesh": 0.0, "parting_Ni5–Cl7_Å": 3.1, "forming_Al1–Cl7_Å": 3.71, "bonded": "Al to 4 Al; H to 1 Al (×2); Ni to 4 Al and 1 Ni; Cl to 1 Al; Cl to 2 Al"}, "after": {"eV_against_the_top_on_the_structures_mesh": -0.28, "parting_Ni5–Cl7_Å": 4.56, "forming_Al1–Cl7_Å": 2.52, "bonded": "Al to 4 Al; H to 1 Al (×2); Ni to 4 Al; Cl to 1 Al (×2)"}}, "at_the_top": {"bonds_to_the_slab_Å": {"Al1–Al(s)": [2.68, 2.82, 3.0, 3.03], "H3–Al(s)": [1.71], "H4–Al(s)": [1.72], "Ni5–Al(s)": [2.36, 2.37, 2.43, 2.47], "Ni5–Ni(s)": [2.71], "Cl6–Al(s)": [2.32], "Cl7–Al(s)": [2.31, 2.79]}, "own_bonds_Å": {"Al1–H2": 1.59, "Al1–H3": 1.77, "Al1–H4": 1.8, "Ni5–Cl6": 2.25}, "bader_charge_e": -3.7, "bader_charges_e": {"Al1": 1.3, "H2": -0.67, "H3": -0.83, "H4": -0.82, "Ni5": -1.16, "Cl6": -0.72, "Cl7": -0.81}, "work_function_eV": {"clean": 4.22, "with_it": 4.8}, "d_band_centre_of_the_bonded_atoms_when_clean_eV": -1.98, "largest_move_of_a_slab_atom_Å": 0.14, "wavenumbers_cm-1": "74i 69 83 116 124 144 154 162 186 218 233 296 421 440 490 636 996 1108 1428 1481 1854", "structure_Å": "Al1 0.00 0.00 2.03; H2 0.09 0.03 3.62; H3 -1.73 -0.12 1.66; H4 -0.13 1.76 1.64; Ni5 3.23 5.03 1.29; Cl6 5.15 5.41 2.41; Cl7 3.10 2.04 2.08; Al(s) -1.91 -0.25 -0.04; Al(s) 0.56 -1.72 0.05; Al(s) -0.26 2.19 -0.01; Al(s) 2.11 0.57 -0.07; Ni(s) 3.33 4.96 -1.42; Al(s) 2.84 6.95 -0.03; Al(s) 5.31 5.42 0.10; Al(s) 1.29 4.62 0.01; Al(s) 3.62 2.95 0.03"}}, "run_times": ["a search for a fragment's poses with the learned potential PET-MAD (88 atoms): 177 s on 16 vCPUs (AMD EPYC).", "a search for a step's saddles with the learned potential PET-MAD (91 atoms): 1,146 s on 16 vCPUs (Intel Xeon).", "rev-vdW-DF2 search for a saddle and its ends in our DFT code, with the learned potential PET-MAD choosing the steps (91 atoms): 501 s on 16 vCPUs (AMD EPYC).", "rev-vdW-DF2 relaxation of a slab in our DFT code (84 atoms): 53 s on 16 vCPUs (Intel Xeon).", "rev-vdW-DF2 single point on a slab in our DFT code, with a search for lower electronic states, 3 runs (84 to 91 atoms): 25 to 516 s each on 16 vCPUs (AMD EPYC, Intel Xeon).", "r²SCAN+rVV10 single point on a slab in our DFT code, with a search for lower electronic states, 2 runs (84 to 91 atoms): 214 to 312 s each on 16 vCPUs (Intel Xeon).", "optB88-vdW single point on a slab in our DFT code, with a search for lower electronic states, 2 runs (84 to 91 atoms): 37 to 38 s each on 16 vCPUs (AMD EPYC).", "RPBE single point on a slab in our DFT code, with a search for lower electronic states, 2 runs (84 to 91 atoms): 58 to 60 s each on 16 vCPUs (Intel Xeon).", "searches for saddles and their ends with a learned potential, and not DFT (91 atoms): 16 s on one shared H100.", "rev-vdW-DF2 force constants of an adsorbate by finite differences in our DFT code, 2 runs (91 atoms): 315 to 357 s each on 16 vCPUs (Intel Xeon)."]}